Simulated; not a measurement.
{"fragment": "SiH2I", "formula": "SiH2I", "covered_by": "Si*, 12 in the cell, or 8.8 a nm²", "face": "C54-TiSi₂(111)", "about": "Part of a network of reactions for the thermal atomic layer deposition of TiSi2 on itself. The slab was cut from the crystal at rev-vdW-DF2's lattice (a = 4.805, b = 8.267, c = 8.541 Å), and is 6.9 Å thick, with its lowest 42% of atoms held and Si outermost. In rev-vdW-DF2 it had the lowest surface energy of 26 endings of 9 low-index faces that aren't polar, each in its smallest cell, at chemical potentials midway between those of the film's equilibria with its two neighbouring solids. In rev-vdW-DF2's tests of this slab with Cl, CO and an adatom, a finer k-mesh than the energies' moved an energy of adsorption by up to 0.01 eV (1.1%), a wider cell (where the site was the same) by 0.006 eV (0.5%), and more held layers by 0.04 eV (3.5%), where the percentages are of those energies' mean size. The film is taken to be this form of the crystal, though it may grow in another, or be amorphous.", "method": "Plane-wave PAW DFT in our DFT code. rev-vdW-DF2 made the structures and vibrations, from starts that learned potentials proposed, and r²SCAN+rVV10, optB88-vdW and RPBE are single points on those structures. optB88-vdW is close kin to rev-vdW-DF2, so their agreement shows little. RPBE has no dispersion, so it binds large fragments too weakly, to the slab and to each other. A star marks what is adsorbed. Energies are electronic, with no zero-point energy unless they say so. PET-MAD ran with D3 dispersion. The slab is Ti24Si48, with its lowest 30 atoms held, in a cell of 1.36 nm² by 25 Å, with a dipole correction. Its k-mesh is 2×2 shifted for structures and 3×3 for energies, which are extrapolated from a Gaussian smearing of 0.2 eV. Each energy had a search for lower electronic states. rev-vdW-DF2's also tested for a magnet, and the other methods have spin only where it found one. In a bond or a structure the slab's atoms are marked (s) and the layer's (l), and z is from the slab's highest atom under the layer alone. Atoms count as bonded within 1.22 times the sum of their covalent radii plus 0.1 Å, and hollows of different stacking aren't told apart. Wavenumbers are with the slab held still, so by the reduced mass the stretch of a bond to one of its atoms is too low, by up to about half where that atom is much the lighter. The layer is held still too, so the stretch of a heavy atom's bond to one of its light atoms can be several times too low. The layer serves as the surface. Its atoms stay near their places in the lowest arrangement found in which all touch the slab, and none of the slab's moves by over about 1.8 Å. Each energy is taken against that layer alone. Whatever the equation names is added to the whole layer. Whether such a layer would form, or last at a process's temperature, isn't tested here.", "the_layer_alone_in_rev-vdW-DF2": {"copies_by_their_bonds": {"Si to 4 Si and 2 Ti": 6, "Si to 2 Si and 1 Ti": 6}, "contacts_of_bonding_length_between_copies": {"Si–Si": 12}, "it_rebuilds_the_face": "It moves atoms of the slab by up to about 1.2 Å."}, "known_errors": ["Against 9 binding energies of H, O and small molecules on Ru, Rh and Ir, derived from measurements, the mean absolute error was 0.33 eV (29% of the mean size) in rev-vdW-DF2, 0.49 (43%) in r²SCAN+rVV10, 0.33 (29%) in optB88-vdW and 0.29 (25%) in RPBE. In rev-vdW-DF2, all of them were too strong. RPBE's error is mostly that of NH₃ and two alkanes, which it binds too weakly or not at all. In rev-vdW-DF2, 7 differences between them of over 0.2 eV (0.61 on average) were 25% off, and 100% had the right sign. So rev-vdW-DF2 missed our pass mark (0.2 eV and 25%, with differences under 50% off and 85% right in sign). Trends between faces are barely tested. No measured case had a halogen, a precursor or a large ligand, or was on Mo or a compound.", "That check is of clean faces. Among spectators only two values were checked, water's binding among O on Ru and CO's barrier to burning among O on Rh (with 0.44 of a layer, against the measured 0.5), and the mean absolute error was 0.18 eV (20% of the mean size) in rev-vdW-DF2, 0.33 (37%) in r²SCAN+rVV10, 0.18 (21%) in optB88-vdW and 0.27 (30%) in RPBE. These are too few for a pass.", "A lower arrangement may exist. A fragment that is no step's reactant has seldom had such a start.", "Of 161 random states and tops on covered faces, a search twice as long from another seed found one lower by over 0.1 eV for 29 (18%), by 1.12 eV at most, and only a higher one for 25. It found one for 1 of the 2 that had none.", "In 14 random cases with no spin in the narrower cells, VASP's r²SCAN+rVV10 gave the saddles' heights over their two ends within 0.008 eV of this program's on average (1.0% of their mean size), and 0.04 eV at worst."], "search": "The learned potential PET-MAD relaxed 40 starts, and then 16 changes to the lowest. Another learned potential relaxed the lowest again, with more starts. DFT relaxed 5 of the proposed structures.", "reaction": "SiH4(g) + HI(g) → SiH2I* + 1.5 H2(g)", "its_energy_eV": {"covered": {"rev-vdW-DF2": -1.42, "r²SCAN+rVV10": -1.51, "optB88-vdW": -1.45, "RPBE": -0.81, "range": "0.70 eV, 54% of their mean size (0.09 eV without RPBE)", "signs": "agree"}, "clean": {"rev-vdW-DF2": -1.49, "r²SCAN+rVV10": -1.47, "optB88-vdW": -1.46, "RPBE": -0.79}}, "rise_from_the_clean_face_eV": {"rev-vdW-DF2": 0.07, "r²SCAN+rVV10": -0.04, "optB88-vdW": 0.0, "RPBE": -0.02, "range": "0.11 eV, of values near zero (0.11 eV without RPBE)", "signs": "differ"}, "in_rev-vdW-DF2": {"bonded": "Si to 1 Si", "bonded_on_the_clean_face": "Si to 1 Si and 1 Ti; I to 1 Si", "bonds_to_the_slab_Å": {"Si1–Si(l)": [2.33]}, "own_bonds_Å": {"Si1–H2": 1.49, "Si1–H3": 1.49, "Si1–I4": 2.47}, "bader_charge_e": 0.08, "bader_charges_e": {"Si1": 1.84, "H2": -0.62, "H3": -0.62, "I4": -0.51}, "work_function_eV": {"the_layer_alone": 5.03, "with_it": 4.9}, "wavenumbers_cm-1": "15 22 52 59 284 343 432 597 700 887 2140 2162", "structure_Å": "Si1 0.00 0.00 3.29; H2 -1.30 0.52 3.79; H3 1.13 0.75 3.91; I4 0.19 -2.38 3.91; Si(l) 0.09 0.07 0.96"}, "run_times": ["a search for a fragment's layers with the learned potential PET-MAD (102 atoms): 2,171 s on 16 vCPUs (AMD EPYC).", "anneals by molecular dynamics, and relaxations with a learned potential, and not DFT (84 atoms): 143 s on one shared H100.", "relaxations with a learned potential, and not DFT, 2 runs (84 to 88 atoms): 1 to 13 s each on one shared H100.", "rev-vdW-DF2 relaxation of a slab in our DFT code, 7 runs (84 to 88 atoms): 62 to 170 s each on 16 vCPUs (AMD EPYC, Intel Xeon).", "rev-vdW-DF2 single point on a slab in our DFT code, with a search for lower electronic states, 4 runs (84 to 88 atoms): 19 to 446 s each on 16 vCPUs (AMD EPYC).", "a search for a fragment's poses with the learned potential PET-MAD (88 atoms): 160 s on 16 vCPUs (AMD EPYC).", "r²SCAN+rVV10 single point on a slab in our DFT code, with a search for lower electronic states, 2 runs (84 to 88 atoms): 125 to 218 s each on 16 vCPUs (AMD EPYC, Intel Xeon).", "optB88-vdW single point on a slab in our DFT code, with a search for lower electronic states, 2 runs (84 to 88 atoms): 39 to 71 s each on 16 vCPUs (AMD EPYC, Intel Xeon).", "RPBE single point on a slab in our DFT code, with a search for lower electronic states, 2 runs (84 to 88 atoms): 59 to 77 s each on 16 vCPUs (AMD EPYC, Intel Xeon).", "rev-vdW-DF2 force constants of an adsorbate by finite differences in our DFT code (88 atoms): 949 s on 16 vCPUs (Intel Xeon)."]}